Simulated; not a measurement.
{"formula": "LiCdF3", "space_group": "P6_322", "property": "refractive index and optical absorption", "method": {"name": "r²SCAN by independent particles, moved to HSE06's gap, without excitons, local fields, phonons or spin–orbit coupling", "program": "dft", "known_error": "In our tests on 54 crystals with direct gaps over 1.2 eV, it missed the refractive index measured below the gap by 3% on average, while Abbe numbers were about a quarter too high, and absorption near the edge was often only half the measured."}, "notes": ["The onsets rest on HSE06's gap, which is too narrow in such halides, and leave out excitons, which lower a real edge and so take back part of that error. In our tests on five, that gap lay from 1.5 eV under the measured edge of absorption to 0.3 above it.", "The remaining notes are on the crystal's structure and ground state.", "The gap of a halide in r²SCAN is typically 25 to 35% too narrow, by our tests."], "structure": {"cell": {"a": 5.318, "c": 4.885}, "sites": [["Li", "2b", 0, 0, 0.25], ["Cd", "2c", "1/3", "2/3", 0.25], ["F", "6g", 0.2963, 0, 0]], "relaxed_in": "r²SCAN", "starting_structure": "a calculated one, made by putting other elements into a structure from the Materials Project or the Crystallography Open Database and relaxing it with the learned potential PET-OMat"}, "values": {"refractive_index_at_long_wavelengths": 1.5, "electronic_permittivity": 2.25, "refractive_index_at_589_nm": 1.51, "refractive_index_at_589_nm_by_polarisation": {"across c": 1.51, "along c": 1.5}, "birefringence_at_long_wavelengths": 0.015, "birefringence_at_589_nm": 0.015, "abbe_number": 75, "onset_of_direct_absorption_at_1_per_μm_eV": 6.81, "onset_above_band_gap_eV": 0.83, "onset_of_direct_absorption_at_10_per_μm_eV": 7.24, "direct_absorption_at_589_nm_per_μm": 0, "efficiency_of_an_ideal_solar_cell_0.5_μm_thick_by_direct_absorption_percent": 0.0}, "ground_state": {"method": "r²SCAN", "program": "dft", "energy_above_hull_meV_per_atom": 42, "magnetic_order": "none"}, "notes_on_the_results": {"notes": ["Every transition is moved up by 1.43 eV, which makes the least direct gap 6.27 eV, as in HSE06. The band gap in HSE06 is 5.98 eV, and without phonons nothing is absorbed between the two.", "The transition across r²SCAN's least direct gap, at Γ, is forbidden or nearly so: its Kane energy 2|p|²/m is under 0.01 eV. The first transition at that point whose mean Kane energy is 1 eV or more lies 0.55 eV higher.", "Direct absorption that is under 1 per μm, but can still matter in a thick piece, begins at the least direct gap of 6.27 eV.", "The polarisations' onsets lie close together: their spread, from where one reaches 1 per μm to where all do, is 0.05 eV.", "Up to 13 eV, the mean ε₂, smoothed by 0.1 eV, has peaks of 1.2 at 10.2 eV and 1.6 at 12.2 eV."]}, "run_times": {"this_property": ["HSE06 single point with band energies (10 atoms, 4×4×4 k-mesh, bands at 1 k-point): 18 s on 16 vCPUs (Intel Xeon).", "r²SCAN single point with independent-particle optics (10 atoms, 162 k-points, 72 bands, k·p interpolation between the k-points): 32 s on 4 vCPUs (Intel Xeon).", "r²SCAN single point with independent-particle optics (10 atoms, 162 k-points, 1 k-point for the optics, 19 empty bands): 13 s on 4 vCPUs (Intel Xeon).", "Together these used 7.8 vCPU-minutes."]}}